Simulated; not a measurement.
{"formula": "CsGeB3O7", "space_group": "Pna2_1", "property": "the gap and the moments in a hybrid functional", "method": {"name": "a hybrid functional, starting from the crystal as relaxed in r²SCAN", "program": "dft", "settings": {"hybrid": "r2SCANh"}, "run_in": "r²SCANh", "as_run": ["The DFT code calculated the crystal as relaxed in r²SCAN, with no atom moved, in r²SCANh, which has 10% exact exchange at every range, with the rest of exchange and correlation from r²SCAN."], "in_general": "Bands and any moments are made self-consistent in the hybrid from the ground state's magnetic order, with atoms held and without spin–orbit coupling. The less a crystal screens, the more exact exchange it needs. In our tests against 125 nonmagnetic solids' measured gaps, HSE06 was mostly nearer where PBE0 gave under 5 eV, which averaged 0.5 too wide. PBE0 was nearer above. Beyond 6.5 eV both fell short. The DFT code gives the levels and the moments, and our own scripts find the band edges among them."}, "notes": ["The DFT code calculated the crystal as relaxed in r²SCAN, with no atom moved, in r²SCANh, which has 10% exact exchange at every range, with the rest of exchange and correlation from r²SCAN."], "structure": {"cell": {"a": 9.58, "b": 9.855, "c": 7.018}, "sites": [["Cs", "4a", 0.0035, 0.1723, 0], ["Ge", "4a", 0.2275, 0.3891, 0.4876], ["B", "4a", 0.0411, 0.718, 0.9531], ["B", "4a", 0.1517, 0.5644, 0.1919], ["B", "4a", 0.1733, 0.509, 0.8612], ["O", "4a", 0.0744, 0.6741, 0.1477], ["O", "4a", 0.0932, 0.6159, 0.8129], ["O", "4a", 0.1043, 0.8507, 0.9147], ["O", "4a", 0.1095, 0.2625, 0.4307], ["O", "4a", 0.1856, 0.5459, 0.3802], ["O", "4a", 0.1997, 0.4767, 0.0523], ["O", "4a", 0.2356, 0.4222, 0.7346]], "relaxed_in": "r²SCAN", "starting_structure": "a measured one from the Crystallography Open Database"}, "values": {"band_gap_by_r²SCANh_in_eV": 6.45}, "notes_on_the_results": {"notes": ["Band gap (r²SCANh): 6.45 eV, direct, at Γ. r²SCAN's own gap is 5.52 eV, and direct."]}, "run_times": {"this_calculation": ["r²SCANh single point with band energies (48 atoms, 12 k-points, bands at 6 k-points): 2.9 min on 32 vCPUs (Intel Xeon)."]}}